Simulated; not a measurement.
{"formula": "SrAl4O7", "space_group": "C2/c", "property": "point defect", "of": {"defect": "interstitial H"}, "method": {"name": "r²SCAN supercell at one k-point, searched from several starting structures in PBEsol, corrected for its size, and set against HSE06's band edges", "program": "VASP 6.6.1, with our DFT code for the band edges and the permittivity, and pydefect 0.10.1 for the correction", "known_error": "Hydrogen's levels were 0.07 eV from measured ones on average in eight semiconductors, though in wide gaps it came out deep where a shallow state is also seen; formation energies were 0.5 eV off for Schottky and Frenkel pairs, nearly all in halides, and a like calculation of neutral oxygen vacancies was 0.8 eV off."}, "notes": ["Charges from +1 to −1 were calculated, in a supercell of 96 atoms whose images lie 10.6 Å apart. There, at one mean-value k-point, away from Γ, VASP relaxed eleven defect structures with PBEsol, and then, with r²SCAN, the best at each charge that the defect held. A relaxation stops, often at its first step in the second functional, once it is predicted to gain under 4 meV more in the first or 8 meV in the second, and that gain is counted. One that runs out of steps may have up to 50 meV left. The size correction (after Kumagai and Oba) uses a static permittivity of 5.8 to 9.1 by axis.", "Only its likeliest places were calculated, so a lower one may have been missed. Only the nearest neighbours are listed, so longer bonds may be left out. HSE06 often makes so wide a gap too narrow, by a few tenths of an eV or, in the widest, by over 2 eV, so levels may lie further from one edge or both than is given, and one just inside the true gap may be missed. The edges' error also passes into the formation energies of charged states, and of those with a shallow or localised carrier.", "The remaining notes are on the crystal's structure and ground state.", "The gap in r²SCAN is typically 20 to 30% too narrow, by our tests."], "structure": {"cell": {"a": 13.059, "b": 9.03, "c": 5.549, "beta": 106.18}, "sites": [["Sr", "4e", 0, 0.1894, 0.25], ["Al", "8f", 0.1215, 0.4402, 0.7654], ["Al", "8f", 0.1685, 0.0867, 0.7942], ["O", "4e", 0, 0.475, 0.25], ["O", "8f", 0.119, 0.0377, 0.045], ["O", "8f", 0.1249, 0.259, 0.6704], ["O", "8f", 0.1903, 0.445, 0.0971]], "relaxed_in": "r²SCAN", "starting_structure": "a measured one from the Crystallography Open Database"}, "values": {"host_band_gap_eV": 5.55, "stable_charges": [1, -1], "transition_levels": [{"charges": "+1/-1", "above_valence_band_eV": 3.86, "below_conduction_band_eV": 1.69}], "formation_energy_with_fermi_level_at_valence_band_top_eV": {"+1": -1.66, "0": 3.02, "-1": 6.05}, "formation_energy_with_fermi_level_in_mid_gap_eV": 1.11, "growth_for_these_energies": {"favours_the_defect": "most", "chemical_potentials_from_elements_at_0_K_eV": {"H": -0.71}, "in_equilibrium_with": ["H₂ gas at 1000 K and 1 bar"]}}, "ground_state": {"method": "r²SCAN", "program": "our DFT code", "energy_above_hull_meV_per_atom": 13, "magnetic_order": "none"}, "notes_on_the_results": {"notes": ["Aligned by the mean electrostatic potential, HSE06's valence-band top lies 0.84 eV below r²SCAN's, and its conduction-band bottom 0.23 eV above r²SCAN's, whose gap is 4.48 eV with the supercell's settings. Unless it is said below, a deep level stays put while those edges move, so its depth changes by that edge's shift.", "The level (+1/−1) takes more than one electron at once (negative U), and there the charge 0 lies 0.82 eV higher.", "At a charge of +1, it has 2 O at 1.17 to 1.25 Å. At a charge of −1, it has 2 Al at 1.76 to 1.90 Å.", "H₂ is taken as no richer than at 1000 K and 1 bar, and all else is at 0 K. Steam and hydrogen's other gaseous compounds are counted only as solids at 0 K, so in a crystal that hydrogen reduces easily the true formation energy is higher. With the Fermi level less than 1.66 eV above the valence-band top its energy is below zero, so it would form until it had pushed the Fermi level back."]}, "run_times": {"this_property": ["Our DFT code, r²SCAN single point (24 atoms, 32 k-points): 7 s on 4 vCPUs (AMD EPYC 9R45).", "Our DFT code, HSE06 single point (24 atoms, 24 k-points): 47 s on 16 vCPUs (AMD EPYC).", "Our DFT code, r²SCAN single point with band energies (24 atoms, 60 k-points, bands at 4 k-points): 12 s on 4 vCPUs (AMD EPYC).", "Our DFT code, r²SCAN DFPT Γ-point phonons, permittivity and Born charges with their ground state (24 atoms, 32 k-points, further k-points of its own for the field's response): 2.1 min on 4 vCPUs (Intel Xeon 6975P-C).", "pydefect, finite-size charge corrections, 11 runs: 2 to 3 s each on 4 vCPUs, summing to 26 s.", "Its runs, timed or not, include those on the perfect crystal, and any on an element, but not those behind its hull of competing phases."]}}